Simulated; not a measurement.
{"what": "the N 1s XPS line at a defect", "defect": "interstitial H", "place": "1.8 Å into the amorphous Si₃N₄ from interface 2, the N face, (000-1), of GaN under Si₃N₄", "stack": "Si₃N₄ on the polar faces of GaN", "series": ["XPS lines: interstitial H in a stack of Si₃N₄ on the polar faces of GaN, by its depth at interface 2, the N face, (000-1), of GaN under Si₃N₄"], "model": "The clean cell has 292 atoms and is 11.5 × 11.5 Å in the plane. It repeats 12 Å of GaN and 11 Å of amorphous Si₃N₄, with no vacuum. In the plane the GaN has r²SCAN's lattice constant (a = 3.184 Å). The film is one small network of about 3.0 g/cm³, which stands in for the glass. 10% of its atoms are H, which its band edges and permittivity leave out. Interface 1 has 13 Ga–N bonds to the film. Interface 2 has seven N–Si bonds to the film, with three threefold N atoms left unbonded to it. Both faces' bonding was chosen by counting electrons, to fill every bond and to offset the crystal's polarisation. In r²SCAN the highest filled level, which lies mostly on N in the film, is 0.4 eV over the channel's valence edge. The cell has one twofold N atom, five fourfold N atoms and one fivefold Si atom. The cell is one of 48 networks that were annealed by switching bonds under a model of springs, with 21 H atoms on chosen sorts of site. The learned potential PET-MAD relaxed the lowest, and r²SCAN chose among eight for a low energy, a clean gap, a small field in the channel and a usual density. The cell was aged until 47 anneals and pushes with PET-MAD proposed nothing that r²SCAN put 0.01 eV lower. r²SCAN then relaxed its atoms and its period. A real interface has many local structures, and this is only one.", "method": "XPS binding energies by ΔSCF in VASP 6.6.1, with plane waves to 420 eV and PAW potentials, in the screened hybrid HSE06, the meta-GGA r²SCAN and the GGA PBEsol, each self-consistent. A binding energy is the total energy with one core electron taken from one atom, less the ground state's, with the atoms held. The valence electrons relax about the hole. The hole is spherical and has no spin, and the other core electrons are frozen, so there are no multiplets, spin–orbit splittings, satellites or widths. The structures were relaxed beforehand in our DFT code's HSE06. The runs have the one k-point (¼, ¼, ¼). The electron leaves the cell, and the hole's periodic images are removed by this study's own solution of Komsa and Pasquarello's model, with the layers' calculated optical permittivities. That leaves a lone hole at its nearest interface, with the thick layer on each side going on for ever, and with any layer of under 8.5 Å between them as it is. No layer has free carriers. The defect has the lowest form that a search found near its site, from starts that were built by rule or proposed by learned potentials. It's named as it was built, and its bonds show what it became. Only a few of the added and near atoms have a hole. Most near ones were picked for a bond to an added atom or for the largest change of their potential in our DFT code, so they aren't typical. Each charge has the spin that a search for lower electronic states found in our DFT code, and keeps it with the hole. Of the charges that stayed at the defect, those given are up to three that HSE06 has lowest as the Fermi level crosses the gap of GaN, with the one at its top, and the neutral one of a bare O vacancy. None under −4 was tried, and those over +4 only for some impurities and added protons. The defect's own images are removed by that model too, with static permittivities, and its cell is lined up with the clean stack at the far atoms. The PAW files are Ga_d, H, N and Si_GW. VASP's warning from BRMIX comes once, as a charged cell's run starts from neutral atoms' densities, and is harmless there. Where mixing didn't settle, a run went on by direct minimisation, and any error from FEXCP is that first try's.", "known_errors": "Against measurements, this study's HSE06 values (r²SCAN's at metals) were off on average by 0.32 eV (28.4%) in 55 shifts of atoms at interfaces or defects (with the right sign in 50 of the 51 of 0.3 eV or more), 0.33 eV (12.1%) in 16 shifts between layers (with the right sign in 16 of the 16 of 0.3 eV or more) and 0.42 eV (42% of a typical shift of 1 eV) in 38 lines counted from another element's or from a metal's Fermi level. Our marks are 25% with nine right signs in ten for each of the first two groups, and 0.5 eV for the third. By those, the first misses. Without GeO₂'s values, whose miss led us to change Ge's PAW file, the first group was 0.29 eV (26.6%) off, and the first misses. 49 more measured values have no calculated one. A measured peak's assignment to a bonding is itself often inferred, and some were measured on another shell, as Ga's and Ge's 3d. As a test of the frozen core, HSE06's shifts between gas molecules were set against all-electron ΔSCF in PySCF: N 1s was, on average over 5 shifts, 0.07 eV (2%) off. In r²SCAN, a cell of twice the area moved six shifts in three clean stacks by up to 0.04 eV (4% of a shift of 1 eV), and a 4 × 4 mesh of k-points by up to 0.01. A shift between two layers includes this model's interface dipole. Its error can only be judged from the band offsets, which have the functional's own error too. In our DFT code's HSE06 its barrier for holes from amorphous Si₃N₄ into GaN, at its (0001) face, is 0.10 eV (23%) over the median of 4 laboratories' measurements, which span 1.6 eV. In our DFT code's HSE06 its barrier for holes from GaN into amorphous Si₃N₄, at its (000-1) face, is 0.51 eV (11% of the latter layer's calculated gap) under the median of 2 laboratories' measurements. Over this study's defects the size checks average 0.02, 0.03 and 0.07 eV at charges 0, ±1 and ±2 (about 9, 3 and 6% of the initial-state changes), though far-reaching forms have none. At ±3 and ±4, where few have one, the correction for the defect's images averages 0.4 eV (25%). No higher charge has one, so those are the least sure. ", "conventions": "A shift is positive where the binding energy is higher, and counts from a layer's mean line in the clean stack: N 1s from that of the GaN. A mean line is that of the layer's regular inner atoms, with their mean initial state and the mean screening of up to three of them. A shift's initial-state part is that of the core's Kohn–Sham level in the ground state, and its final-state part is the rest, which comes from how the hole is screened. Each binding energy is calculated as a difference from the same line in a gas, and put on an absolute scale by the measured N 1s at 405.56 eV in NH₃ (as given in Huang, J. Chem. Theory Comput., 20, 7990, 2024). A shift uses no measured value. The valence edge of GaN is its bulk's, at the layer's middle in the clean stack, in each functional's own bands, and a crystal's includes spin–orbit coupling. Its distance from this cell's last filled level is our DFT code's, with r²SCAN's for PBEsol. A measurement from the Fermi level is higher by that level's height over the edge. An IAO charge is an atom's charge in our DFT code's intrinsic atomic orbitals, in HSE06, without the hole. Atoms keep their numbers in the clean stack. A depth counts from the plane that divides two layers, which an interface's own atoms can lie on either side of. Interface 1 is the Ga face, (0001), of GaN under Si₃N₄. Interface 2 is the N face, (000-1), of GaN under Si₃N₄. Added atoms follow the last. A change is an atom's binding energy with the defect, less its own in the clean stack. Places in Å count from the defect's centre, with z across the layers. A size check is what a cell of twice the area, relaxed again, would add to a line's initial-state part, going by the potential at that atom in our DFT code's HSE06. The values don't include it.", "mean_lines_of_the_clean_stack": [{"line": "N 1s", "layer": "GaN", "inner_atoms": 45, "of_which_a_hole_counts_in_the_mean": 1, "shift_eV": "the zero", "N 1s binding energy from the valence edge of GaN, eV": {"HSE06": 395.25, "r²SCAN": 395.7, "PBEsol": 396.15}, "standard_deviation_of_their_initial_state_shifts_in_PBEsol_eV": 0.08, "slope_of_the_layer's_initial_state_shifts_along_z_in_PBEsol_eV_per_nm": -0.04, "part of the line that is screening by the other layers, in the continuum model, eV": 0.02}, {"line": "N 1s", "layer": "amorphous Si₃N₄", "inner_atoms": 38, "of_which_a_hole_counts_in_the_mean": 3, "shift_eV": {"HSE06": 0.13, "r²SCAN": 0.16, "PBEsol": 0.1}, "N 1s binding energy from the valence edge of GaN, eV": {"HSE06": 395.39, "r²SCAN": 395.87, "PBEsol": 396.26}, "standard_deviation_of_their_initial_state_shifts_in_PBEsol_eV": 0.32, "slope_of_the_layer's_initial_state_shifts_along_z_in_PBEsol_eV_per_nm": 0.22, "part of the line that is screening by the other layers, in the continuum model, eV": -0.03}], "the_same_atoms_in_the_clean_stack": [{"atom": "N175", "place": "2.4 Å into the amorphous Si₃N₄ from interface 2", "bonds_angstrom": {"H176": 1.019, "Si209": 1.793, "Si224": 1.852}, "bond_angles_degrees": [105, 108, 137], "iao_charge": -0.99, "N 1s shift, eV": {"HSE06": 0.55, "r²SCAN": 0.58, "PBEsol": 0.47}, "parts_of_PBEsol's_shift_eV": {"initial_state": -0.23, "final_state": 0.7}}, {"atom": "N288", "place": "3.7 Å into the amorphous Si₃N₄ from interface 2", "bonds_angstrom": {"Si224": 1.734, "Si227": 1.818, "Si190": 1.905}, "bond_angles_degrees": [97, 107, 154], "iao_charge": -1.06, "N 1s shift, eV": {"HSE06": 0.44, "r²SCAN": 0.46, "PBEsol": 0.36}, "parts_of_PBEsol's_shift_eV": {"initial_state": -0.2, "final_state": 0.56}}], "with_the_defect": [{"charge": "+1", "net_spin_moment_mu_B": 0, "Fermi levels at which our DFT code's HSE06 has it lowest of the charges that stayed at the defect, in eV over the valence edge of GaN where that layer comes nearest, in a gap of 3.21 eV": [0.0, 3.21], "place": "1.9 Å into the amorphous Si₃N₄ from interface 2", "new_bonds_angstrom": {"N175–H293": 1.01, "Si224–N239": 1.87}, "broken_bonds_angstrom": {"N175–Si224": 3.67}, "atoms_with_a_hole": [{"atom": "N175", "which": "bonded to the added H", "place": "1.6 Å into the amorphous Si₃N₄ from interface 2", "bonds_angstrom": {"H176": 1.011, "H293": 1.012, "Si209": 1.7}, "bond_angles_degrees": [112, 114, 124], "iao_charge": -0.94, "N 1s shift, eV": {"HSE06": 1.11, "r²SCAN": 1.19, "PBEsol": 0.96}, "parts_of_PBEsol's_shift_eV": {"initial_state": -0.39, "final_state": 1.35}, "change_eV": {"HSE06": 0.56, "r²SCAN": 0.61, "PBEsol": 0.49}, "parts_of_PBEsol's_change_eV": {"initial_state": -0.16, "final_state": 0.65}, "size_check_eV": -0.01}, {"atom": "N288", "which": "2.4 Å from the defect's centre", "place": "3.6 Å into the amorphous Si₃N₄ from interface 2", "bonds_angstrom": {"Si224": 1.753, "Si227": 1.839, "Si190": 1.945}, "bond_angles_degrees": [90, 115, 146], "iao_charge": -1.04, "N 1s shift, eV": {"HSE06": 1.31, "r²SCAN": 1.3, "PBEsol": 1.17}, "parts_of_PBEsol's_shift_eV": {"initial_state": 0.72, "final_state": 0.45}, "change_eV": {"HSE06": 0.87, "r²SCAN": 0.84, "PBEsol": 0.8}, "parts_of_PBEsol's_change_eV": {"initial_state": 0.92, "final_state": -0.12}, "size_check_eV": 0.01}], "near_atoms_angstrom": {"H293": [0.0, 0.0, 0.0], "N175": [-0.93, 0.22, 0.34], "H176": [-1.35, 0.97, -0.19], "H164": [0.24, 1.2, 1.8], "Si209": [-1.79, -1.13, 0.89], "N288": [1.03, -1.32, -1.73], "N254": [-0.78, -2.47, 0.36], "Si190": [-0.39, -2.59, -1.35], "Si224": [0.64, -0.13, -2.96], "N256": [1.65, 2.52, -0.46], "N6": [0.3, 1.24, 2.82], "Si216": [0.25, 2.72, -1.56], "N171": [-1.46, 2.53, -1.5], "N265": [0.67, 1.6, -2.91], "N260": [-2.93, 0.41, -1.68], "Ga21": [-0.09, -0.58, 3.36], "N3": [-1.89, -1.06, 2.66]}, "PBEsol's initial-state changes of the near atoms' lines, with no hole, eV": {"N175 1s": -0.16, "Si209 2p": -0.3, "N288 1s": 0.92, "N254 1s": 0.42, "Si190 2p": 0.45, "Si224 2p": 0.49, "N256 1s": 0.38, "N6 1s": -0.06, "Si216 2p": 0.39, "N171 1s": 0.28, "N265 1s": 0.31, "N260 1s": 0.55, "Ga21 2p": 0.13, "N3 1s": -0.12}}], "agreement_of_the_functionals_on_the_changes": {"margin": 0.1, "all methods": {"on_each_atom's_sign": {"agree": 2, "disagree": 0}, "on_each_pair's_order": {"agree": 1, "disagree": 0}}, "r²SCAN against HSE06": {"on_each_atom's_sign": {"agree": 2, "disagree": 0}, "on_each_pair's_order": {"agree": 1, "disagree": 0}, "mean_difference": 0.01, "mean_absolute_difference_as_percent_of_the_mean_size": 5.6, "mean_absolute_difference_in_changes_between_atoms_as_percent_of_their_mean_size": 25.8}, "PBEsol against HSE06": {"on_each_atom's_sign": {"agree": 2, "disagree": 0}, "on_each_pair's_order": {"agree": 1, "disagree": 0}, "mean_difference": -0.07, "mean_absolute_difference_as_percent_of_the_mean_size": 9.8, "mean_absolute_difference_in_changes_between_atoms_as_percent_of_their_mean_size": 0.0}}, "median minutes for one hole on 32 CPUs, with each functional starting from the last one's orbitals": {"PBEsol": 5.3, "r²SCAN": 5.2, "HSE06": 43.7}, "run_times": ["single points of the ground state in VASP, in PBEsol, then r²SCAN, then HSE06, 2 runs (292 to 293 atoms): 3,897 to 8,676 s each on 32 vCPUs (AMD EPYC, Intel Xeon).", "single points with a core hole in VASP, in PBEsol, then r²SCAN, then HSE06, 8 runs (292 to 293 atoms): 1,924 to 4,004 s each on 32 vCPUs (AMD EPYC, Intel Xeon)."]}